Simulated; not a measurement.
{"formula": "La2OSeF2", "space_group": "P6_3/m", "property": "infrared spectrum", "method": {"name": "r²SCAN, from the harmonic vibrations at Γ and the Born charges", "program": "dft", "known_error": "In our tests of r²SCAN on 200 measured infrared and Raman lines of 41 crystals, half of the frequencies were within 1.6% and nine in ten within 7%, soft ones worst, but no intensity was compared with a measurement."}, "notes": ["By symmetry, the optical modes are 12Ag + 6E1g + 12E2g, seen in Raman spectra alone; 5Au + 11E1u, seen in infrared spectra alone; and 6Bg + 12Bu + 6E2u, seen in neither.", "Only a few kinds of bond are examined in naming a mode's motion, so it may also stretch others.", "The lines are at their harmonic, transverse frequencies. Stability away from Γ wasn't calculated. Intensities are areas, averaged over directions and for a mole of the formula as it's written. A relative one has the largest as 100, and is null where symmetry forbids the line. Brackets give the direction of the field that is absorbed. Only the main shares of the kinetic energy are given.", "The remaining notes are on the crystal's structure and ground state.", "The gap in r²SCAN is typically 20 to 30% too narrow, by our tests."], "structure": {"cell": {"a": 14.088, "c": 3.992}, "sites": [["La", "6h", 0.0536, 0.2894, 0.25], ["La", "6h", 0.1195, 0.6035, 0.25], ["O", "6h", 0.4286, 0.0156, 0.25], ["Se", "6h", 0.4852, 0.282, 0.25], ["F", "6h", 0.068, 0.752, 0.25], ["F", "6h", 0.2114, 0.1098, 0.25]], "relaxed_in": "r²SCAN", "starting_structure": "a calculated one from the Open Quantum Materials Database"}, "values": {"infrared_active_lines": 16, "strongest_line_cm-1": 223, "its_intensity_km_per_mol": 769, "total_intensity_km_per_mol": 3281, "highest_polar_longitudinal_frequency_cm-1": 486, "lines": [{"frequency_cm-1": 52, "symmetry": "Bu", "relative_intensity": null, "raman_active": false, "kinetic_energy": "La 78%"}, {"frequency_cm-1": 60, "symmetry": "E2u", "relative_intensity": null, "raman_active": false, "kinetic_energy": "La 77%, Se 16%"}, {"frequency_cm-1": 68, "symmetry": "E2g", "relative_intensity": null, "raman_active": true, "kinetic_energy": "La 61%, Se 30%"}, {"frequency_cm-1": 69, "symmetry": "E1g", "relative_intensity": null, "raman_active": true, "kinetic_energy": "La 74%"}, {"frequency_cm-1": 71, "symmetry": "E1u (⊥ c)", "relative_intensity": 0, "raman_active": false, "kinetic_energy": "La 75%, Se 16%"}, {"frequency_cm-1": 71, "symmetry": "Ag", "relative_intensity": null, "raman_active": true, "kinetic_energy": "La 83%"}, {"frequency_cm-1": 84, "symmetry": "Au (∥ c)", "relative_intensity": 0, "raman_active": false, "kinetic_energy": "La 85%"}, {"frequency_cm-1": 90, "symmetry": "Bu", "relative_intensity": null, "raman_active": false, "kinetic_energy": "La 92%"}, {"frequency_cm-1": 91, "symmetry": "Bg", "relative_intensity": null, "raman_active": false, "kinetic_energy": "La 53%, Se 46%"}, {"frequency_cm-1": 100, "symmetry": "Ag", "relative_intensity": null, "raman_active": true, "kinetic_energy": "La 54%, Se 30%, F 16%"}, {"frequency_cm-1": 101, "symmetry": "E2u", "relative_intensity": null, "raman_active": false, "kinetic_energy": "La 90%"}, {"frequency_cm-1": 103, "symmetry": "Bg", "relative_intensity": null, "raman_active": false, "kinetic_energy": "La 93%"}, {"frequency_cm-1": 103, "symmetry": "E2g", "relative_intensity": null, "raman_active": true, "kinetic_energy": "La 63%, Se 32%"}, {"frequency_cm-1": 103, "symmetry": "E1g", "relative_intensity": null, "raman_active": true, "kinetic_energy": "La 66%, Se 33%"}, {"frequency_cm-1": 110, "symmetry": "Ag", "relative_intensity": null, "raman_active": true, "kinetic_energy": "La 56%, Se 41%"}, {"frequency_cm-1": 110, "symmetry": "E1u (⊥ c)", "relative_intensity": 8, "raman_active": false, "kinetic_energy": "La 50%, Se 46%"}, {"frequency_cm-1": 115, "symmetry": "E2u", "relative_intensity": null, "raman_active": false, "kinetic_energy": "Se 77%, La 22%"}, {"frequency_cm-1": 118, "symmetry": "Bu", "relative_intensity": null, "raman_active": false, "kinetic_energy": "Se 55%, La 41%"}, {"frequency_cm-1": 120, "symmetry": "E1g", "relative_intensity": null, "raman_active": true, "kinetic_energy": "Se 54%, La 46%"}, {"frequency_cm-1": 122, "symmetry": "E2g", "relative_intensity": null, "raman_active": true, "kinetic_energy": "La 53%, Se 45%"}, {"frequency_cm-1": 123, "symmetry": "Au (∥ c)", "relative_intensity": 30, "raman_active": false, "kinetic_energy": "Se 73%, La 26%"}, {"frequency_cm-1": 125, "symmetry": "E1u (⊥ c)", "relative_intensity": 21, "raman_active": false, "kinetic_energy": "Se 47%, La 45%"}, {"frequency_cm-1": 129, "symmetry": "Bg", "relative_intensity": null, "raman_active": false, "kinetic_energy": "La 51%, Se 49%"}, {"frequency_cm-1": 135, "symmetry": "E2g", "relative_intensity": null, "raman_active": true, "kinetic_energy": "Se 55%, La 38%"}, {"frequency_cm-1": 138, "symmetry": "Bu", "relative_intensity": null, "raman_active": false, "kinetic_energy": "Se 80%"}, {"frequency_cm-1": 141, "symmetry": "Ag", "relative_intensity": null, "raman_active": true, "kinetic_energy": "Se 61%, La 31%"}, {"frequency_cm-1": 142, "symmetry": "E1u (⊥ c)", "relative_intensity": 20, "raman_active": false, "kinetic_energy": "Se 61%, La 29%"}, {"frequency_cm-1": 152, "symmetry": "Ag", "relative_intensity": null, "raman_active": true, "kinetic_energy": "Se 56%, La 38%"}, {"frequency_cm-1": 153, "symmetry": "Bu", "relative_intensity": null, "raman_active": false, "kinetic_energy": "La 52%, Se 43%"}, {"frequency_cm-1": 163, "symmetry": "E1u (⊥ c)", "relative_intensity": 0, "raman_active": false, "kinetic_energy": "La 79%, F 17%"}, {"frequency_cm-1": 169, "symmetry": "E2g", "relative_intensity": null, "raman_active": true, "kinetic_energy": "La 64%, F 21%"}, {"frequency_cm-1": 177, "symmetry": "Bu", "relative_intensity": null, "raman_active": false, "kinetic_energy": "F 56%, La 41%"}, {"frequency_cm-1": 183, "symmetry": "Ag", "relative_intensity": null, "raman_active": true, "kinetic_energy": "La 96%"}, {"frequency_cm-1": 187, "symmetry": "E2g", "relative_intensity": null, "raman_active": true, "kinetic_energy": "La 61%, F 31%"}, {"frequency_cm-1": 188, "symmetry": "Bu", "relative_intensity": null, "raman_active": false, "kinetic_energy": "F 50%, La 48%"}, {"frequency_cm-1": 201, "symmetry": "E2g", "relative_intensity": null, "raman_active": true, "kinetic_energy": "F 65%, La 30%"}, {"frequency_cm-1": 212, "symmetry": "Au (∥ c)", "relative_intensity": 42, "raman_active": false, "kinetic_energy": "F 83%, La 17%", "motion": "stretches La–F"}, {"frequency_cm-1": 213, "symmetry": "E1g", "relative_intensity": null, "raman_active": true, "kinetic_energy": "F 87%", "motion": "stretches La–F"}, {"frequency_cm-1": 214, "symmetry": "E2u", "relative_intensity": null, "raman_active": false, "kinetic_energy": "F 92%", "motion": "stretches La–F"}, {"frequency_cm-1": 216, "symmetry": "Bg", "relative_intensity": null, "raman_active": false, "kinetic_energy": "F 98%", "motion": "stretches La–F"}, {"frequency_cm-1": 220, "symmetry": "Bu", "relative_intensity": null, "raman_active": false, "kinetic_energy": "F 77%, La 15%", "motion": "stretches La–F"}, {"frequency_cm-1": 221, "symmetry": "Ag", "relative_intensity": null, "raman_active": true, "kinetic_energy": "F 87%", "motion": "stretches La–F"}, {"frequency_cm-1": 223, "symmetry": "E1u (⊥ c)", "relative_intensity": 100, "raman_active": false, "kinetic_energy": "F 78%", "motion": "stretches La–F"}, {"frequency_cm-1": 236, "symmetry": "E1u (⊥ c)", "relative_intensity": 2, "raman_active": false, "kinetic_energy": "F 76%, La 23%", "motion": "stretches La–F"}, {"frequency_cm-1": 246, "symmetry": "E2g", "relative_intensity": null, "raman_active": true, "kinetic_energy": "F 78%", "motion": "stretches La–F"}, {"frequency_cm-1": 263, "symmetry": "Bu", "relative_intensity": null, "raman_active": false, "kinetic_energy": "F 71%, O 18%", "motion": "stretches La–F"}, {"frequency_cm-1": 270, "symmetry": "Ag", "relative_intensity": null, "raman_active": true, "kinetic_energy": "F 88%", "motion": "stretches La–F"}, {"frequency_cm-1": 275, "symmetry": "E1u (⊥ c)", "relative_intensity": 20, "raman_active": false, "kinetic_energy": "F 90%", "motion": "stretches La–F"}, {"frequency_cm-1": 283, "symmetry": "Au (∥ c)", "relative_intensity": 54, "raman_active": false, "kinetic_energy": "F 54%, O 41%", "motion": "stretches La–F and La–O"}, {"frequency_cm-1": 285, "symmetry": "Ag", "relative_intensity": null, "raman_active": true, "kinetic_energy": "F 96%", "motion": "stretches La–F"}, {"frequency_cm-1": 288, "symmetry": "E2u", "relative_intensity": null, "raman_active": false, "kinetic_energy": "F 60%, O 35%", "motion": "stretches La–F and La–O"}, {"frequency_cm-1": 296, "symmetry": "E1g", "relative_intensity": null, "raman_active": true, "kinetic_energy": "F 84%", "motion": "stretches La–F"}, {"frequency_cm-1": 297, "symmetry": "Bg", "relative_intensity": null, "raman_active": false, "kinetic_energy": "F 87%", "motion": "stretches La–F"}, {"frequency_cm-1": 300, "symmetry": "E2g", "relative_intensity": null, "raman_active": true, "kinetic_energy": "F 77%", "motion": "stretches La–F"}, {"frequency_cm-1": 306, "symmetry": "Ag", "relative_intensity": null, "raman_active": true, "kinetic_energy": "F 60%, O 32%", "motion": "stretches La–F"}, {"frequency_cm-1": 315, "symmetry": "E1u (⊥ c)", "relative_intensity": 6, "raman_active": false, "kinetic_energy": "F 84%", "motion": "stretches La–F"}, {"frequency_cm-1": 324, "symmetry": "E2g", "relative_intensity": null, "raman_active": true, "kinetic_energy": "F 52%, O 45%", "motion": "stretches La–F and La–O"}, {"frequency_cm-1": 330, "symmetry": "E2u", "relative_intensity": null, "raman_active": false, "kinetic_energy": "O 58%, F 40%", "motion": "stretches La–O"}, {"frequency_cm-1": 332, "symmetry": "Bu", "relative_intensity": null, "raman_active": false, "kinetic_energy": "F 83%, O 16%", "motion": "stretches La–F"}, {"frequency_cm-1": 333, "symmetry": "Au (∥ c)", "relative_intensity": 20, "raman_active": false, "kinetic_energy": "O 54%, F 45%", "motion": "stretches La–O and La–F"}, {"frequency_cm-1": 345, "symmetry": "Ag", "relative_intensity": null, "raman_active": true, "kinetic_energy": "O 74%, F 22%", "motion": "stretches La–O"}, {"frequency_cm-1": 358, "symmetry": "E1g", "relative_intensity": null, "raman_active": true, "kinetic_energy": "O 85%, F 15%", "motion": "stretches La–O"}, {"frequency_cm-1": 359, "symmetry": "Bg", "relative_intensity": null, "raman_active": false, "kinetic_energy": "O 88%", "motion": "stretches La–O"}, {"frequency_cm-1": 360, "symmetry": "E2g", "relative_intensity": null, "raman_active": true, "kinetic_energy": "O 54%, F 41%", "motion": "stretches La–F and La–O"}, {"frequency_cm-1": 392, "symmetry": "Bu", "relative_intensity": null, "raman_active": false, "kinetic_energy": "O 61%, F 34%", "motion": "stretches La–O"}, {"frequency_cm-1": 394, "symmetry": "E1u (⊥ c)", "relative_intensity": 76, "raman_active": false, "kinetic_energy": "O 78%", "motion": "stretches La–O"}, {"frequency_cm-1": 425, "symmetry": "E2g", "relative_intensity": null, "raman_active": true, "kinetic_energy": "O 84%", "motion": "stretches La–O"}, {"frequency_cm-1": 434, "symmetry": "Ag", "relative_intensity": null, "raman_active": true, "kinetic_energy": "O 88%", "motion": "stretches La–O"}, {"frequency_cm-1": 437, "symmetry": "E1u (⊥ c)", "relative_intensity": 27, "raman_active": false, "kinetic_energy": "O 79%", "motion": "stretches La–O"}, {"frequency_cm-1": 495, "symmetry": "Bu", "relative_intensity": null, "raman_active": false, "kinetic_energy": "O 80%", "motion": "stretches La–O"}]}, "ground_state": {"method": "r²SCAN", "program": "dft", "energy_above_hull_meV_per_atom": 0, "magnetic_order": "none"}, "notes_on_the_results": {"notes": ["The Born charges, as means over directions and each element's atoms, are 4.10 for La, −2.82 for O, −2.20 for Se and −1.59 for F. A line's dipole needn't follow from the mean Born charges, since their principal values run from 3.03 to 5.00 for La, from −3.46 to −2.09 for O, from −2.85 to −1.51 for Se and from −2.25 to −0.96 for F."]}, "run_times": {"this_property": ["r²SCAN DFPT Γ-point phonons, permittivity and Born charges with their ground state (36 atoms, 28 k-points, further k-points of its own for the field's response): 5.6 min on 16 vCPUs (Intel Xeon)."]}}